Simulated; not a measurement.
{"formula": "InHfS2", "space_group": "R-3m", "property": "optical response and colour of a metal", "method": {"name": "r²SCAN", "program": "dft", "known_error": "In our tests on 21 metals, its reflectance near 633 nm missed the measured one by 4 percentage points in the median, but by 19 to 28 in copper, TiN and AuAl₂, and in an earlier test by 38 in VN."}, "notes": ["The spectrum is that of independent particles, without local fields or spin–orbit coupling. The free electrons' damping isn't calculated, but taken as 0.1 eV. The transitions between bands are smeared by 0.1 eV, and their lifetimes, which would smooth peaks and dips, are left out.", "The lowest plasmon is taken as the first energy at which ε₁ rises through zero with an ε₂ under 2, or under 5 if that zero is sharp. The strongest peak of energy loss can lie far higher."], "structure": {"cell": {"a": 3.557, "c": 26.922}, "sites": [["In", "3a", 0, 0, 0], ["Hf", "3b", 0, 0, 0.5], ["S", "6c", 0, 0, 0.1112]], "relaxed_in": "r²SCAN", "starting_structure": "a calculated one from the Alexandria database"}, "values": {"unscreened_plasma_energy_of_free_electrons_eV": 4.37, "least_unscreened_plasma_energy_over_polarisations_eV": 1.91, "polarisation_of_plasmon_and_onset": "across c", "lowest_plasmon_eV": 2.26, "interband_onset_eV": null, "width_of_clear_window_above_plasmon_eV": 0.0, "reflectance_percent": {"450 nm": 36, "550 nm": 26, "633 nm": 50, "650 nm": 53}, "permittivity_at_633_nm": {"ε1": 0.62, "ε2": 2.2}, "dip_in_reflectance": {"wavelength_nm": 520, "reflectance_percent": 21}, "interband_ε2": {"0.5 eV": 20, "0.75 eV": 25, "1 eV": 14, "1.25 eV": 6.9, "1.5 eV": 4.0, "2 eV": 1.9, "3 eV": 9.9, "5 eV": 4.3}, "colour_CIELAB": {"L*": 63, "a*": 26, "b*": -4, "C*": 27}, "sunlight_absorbed_by_an_opaque_piece_percent": 49, "daylight_through_a_10_nm_film_percent": 65, "width_of_hyperbolic_range_eV": 1.12, "absorption_of_a_small_sphere_in_water_um2_per_um3": {"400 to 700 nm": 25, "700 to 1350 nm": 6.1}, "mean_interband_ε2_from_800_to_2500_nm": 14}, "ground_state": {"method": "r²SCAN", "program": "dft", "energy_above_hull_meV_per_atom": 49, "magnetic_order": "none"}, "notes_on_the_results": {"notes": ["A reflectance is a flat surface's at normal incidence, and the colour is that of its mirror reflection in daylight. They and ε are means over polarisations. The film is free-standing, and the sunlight is AM1.5G. The sphere is far smaller than the wavelength, and a value for a range is a mean over photon energy. The dip is the lowest clear local minimum from 390 to 750 nm, and its place is only rough.", "The crystal is so anisotropic that the film is calculated from the whole tensor of ε, and not from its mean. The film's value is the daylight that passes through flat grains which are much wider than the wavelength, averaged over all their orientations, for unpolarised light that falls face on. A single crystal 10 nm thick would pass 59 to 75%, depending on its orientation. A film whose grains are far smaller than its thickness would pass 65%, by Bruggeman's effective medium. We haven't tested either model of the grains against a measured film, and grains of a size between them can give a value outside both.", "The free electrons' plasma energy is 4.37 eV (5.2 across c and 1.9 along c). The plasmon is given for light polarised across c, where the crystal conducts best. With the transitions between bands, the lowest plasmon lies at 2.26 eV, where that polarisation's ε₁ rises through zero and ε₂, with the free electrons' part, is 2.3. With such a loss a zero counts only if its width is under a fifth of its energy, and this one's width is 0.36 eV. By axis, the lowest plasmons are: 2.26 eV across c and none under 8 eV (a zero at 0.60 eV is too damped) along c.", "Up to 8 eV, the mean ε₂ of the transitions between bands has local peaks of 25 at 0.8 eV, 11 at 2.9 eV and 7.7 at 6.3 eV. For light polarised across c, the ε₂ of the transitions between bands is already over 1 at 0.3 eV, the lowest energy that is looked at, so no onset is given. It is over 1 at the plasmon, so no clear window, in which it would stay under 1, opens there.", "At 633 nm, by axis, ε is −3.9 + 2.8i across c and 9.7 + 1.0i along c. Depending on the polarisation, it reflects 62% across c and 27% along c, a contrast of 36 points by the unrounded values.", "Between 0.5 and 5 eV, a small sphere of it in water absorbs with its most prominent peak at 2.01 eV, where its cross-section for each volume is 53 μm² per μm³ and ε is −3.2 + 2.7i for the polarisation that absorbs most. The sphere's plasmon needs ε₁ near −3.5 and a small ε₂.", "From 0.93 eV to 2.05 eV the crystal is hyperbolic: ε₁ is negative for one polarisation and positive for another, and in both larger in size than ε₂. The loss matters least at 1.45 eV, where ε is −14 + 5.7i across c and 6.8 + 2.8i along c. Its lower end is set by the positive ε₁, and just beyond it ε is 4.5 + 4.6i along c. Its upper end is set by the negative ε₁, and just beyond it ε is −2.5 + 2.6i across c."]}, "run_times": {"this_property": ["r²SCAN single point with independent-particle optics (4 atoms, 722 k-points, 361-point k-mesh for the optics, 60 bands, k·p interpolation between the k-points): 30 s on 4 vCPUs (AMD EPYC)."]}}